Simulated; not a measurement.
{"formula": "C14H12CoN4O2", "space_group": "C2/c", "property": "Bader charges", "method": {"name": "r²SCAN+rVV10, with Bader's analysis of the density", "program": "our DFT code", "known_error": "In our tests on over 100 crystals, our DFT code's and VASP's mean charges of an element differed by 0.01 e in the median, and by about 0.3 e at most, in perchlorates, where our DFT code's match a calculation with all the electrons."}, "notes": ["Sites are numbered by element in the order of the structure's list, and are given only where an element's atoms differ by 0.05 e or more.", "A Bader charge is not an oxidation state: in a salt it's usually smaller, and in an alloy it also counts how the atoms share the space.", "Our own script averages the atoms' charges, and gives any maximum of the density on a bond between two like atoms of a non-metal or metalloid to those atoms.", "The remaining notes are on the crystal's structure and ground state.", "Without a U, the gap in r²SCAN+rVV10 of a compound with moments on an open d shell can be several times too narrow.", "r²SCAN+rVV10 can choose the wrong magnetic order, or give one to a crystal that really has none."], "caution": "The crystal's structure or ground state is in some doubt; see the notes after the results.", "values": {"mean_charges_e": {"Co": 1.33, "C": 0.44, "O": -1.27, "N": -1.45, "H": 0.07}, "charges_of_unlike_sites_e": {"C1": 0.51, "C2": -0.01, "C3": 2.04, "C4": 0.52, "C5": -0.01, "C6": -0.01, "C7": 0.03, "N1": -1.36, "N2": -1.55, "H1": 0.1, "H2": 0.07, "H3": 0.09, "H4": 0.03, "H5": 0.06, "H6": 0.1}, "mean_basin_volumes_Å3": {"Co": 11.9, "C": 9.5, "O": 19.4, "N": 16.3, "H": 6.2}}, "structure": {"cell": {"a": 16.674, "b": 4.362, "c": 18.502, "beta": 96.24}, "sites": [["Co", "4e", 0, 0.0458, 0.25], ["C", "8f", 0.0451, 0.3497, 0.3896], ["C", "8f", 0.0894, 0.4729, 0.9414], ["C", "8f", 0.1134, 0.2887, 0.6554], ["C", "8f", 0.1442, 0.3861, 0.3124], ["C", "8f", 0.1638, 0.355, 0.9274], ["C", "8f", 0.1915, 0.433, 0.8613], ["C", "8f", 0.2134, 0.1603, 0.9818], ["O", "8f", 0.152, 0.4407, 0.6178], ["N", "8f", 0.0713, 0.2824, 0.3253], ["N", "8f", 0.0757, 0.1385, 0.6931], ["H", "8f", -0.0134, 0.2567, 0.3981], ["H", "8f", 0.0666, 0.4263, 0.9929], ["H", "8f", 0.1639, 0.3197, 0.2607], ["H", "8f", 0.1766, 0.0807, 0.0235], ["H", "8f", 0.2354, -0.0393, 0.9544], ["H", "8f", 0.2495, 0.3504, 0.8481]], "relaxed_in": "r²SCAN+rVV10", "starting_structure": "a measured one from the Crystallography Open Database"}, "ground_state": {"method": "r²SCAN+rVV10", "program": "our DFT code", "energy_above_hull_meV_per_atom": 192, "magnetic_order": "ferromagnetic", "kind_of_order_is_decided_in_this_method": false}, "notes_on_the_results": {"notes": ["The basins leave out 3% of the cell, where the density is under 0.001 electrons per bohr³.", "The remaining notes are on the crystal's structure and ground state.", "Its volume ends 9% smaller and its cell's b ends 10% shorter than in the measured structure from which it began. The calculation leaves out thermal and zero-point expansion.", "The magnetic order is undecided, since the lowest states are too close to rank with confidence.", "The gap depends on the order: in r²SCAN+rVV10 and on the same k-points, another state, with opposed spins and no net moment, has a gap that is 0.13 eV wider."]}, "run_times": {"this_property": ["Our DFT code, r²SCAN+rVV10 single point with Bader charges (66 atoms, 80 k-points, spin-polarised): 2.1 min on 16 vCPUs (AMD EPYC)."]}}